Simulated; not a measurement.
{"formula": "Eu2VO4(CO3)", "space_group": "P-1", "property": "band gap", "method": {"name": "HSE06, without phonons or spin–orbit coupling", "program": "dft", "known_error": "We have no test on trivalent europium, whose empty 4f level may set the gap, and in our tests on three chalcogenides of divalent europium, whose gaps start from 4f levels, HSE06 was 1 to 1.5 eV narrower than the measured gap."}, "notes": ["HSE06 with spin–orbit coupling isn't set up here for magnets.", "Spin–orbit coupling, which is left out, splits a partly filled f shell, and may change this gap markedly.", "Coordinates of k are in the reciprocal axes of the conventional cell.", "The remaining notes are on the crystal's structure and ground state.", "r²SCAN can make the volume of a compound of divalent Eu 5% too small. It also binds trivalent Eu too weakly, by about 0.6 eV for each Eu atom beyond its usual error, in our test against measurement.", "r²SCAN can choose the wrong magnetic order in a metal."], "caution": "The crystal's structure or ground state is in some doubt; see the notes after the results.", "values": {"band_gap_eV": 0.13, "gap_type": "direct", "valence_top_at": "zone-boundary point k = (0, 0.5, −0.5)", "conduction_bottom_at": "zone-boundary point k = (0, 0.5, −0.5)", "least_direct_gap_eV": 0.13, "band_gap_with_spin_orbit_eV": null}, "structure": {"cell": {"a": 6.721, "b": 6.761, "c": 7.046, "alpha": 94.32, "beta": 117.33, "gamma": 91.92}, "sites": [["Eu", "2i", 0.198, 0.372, 0.2958], ["Eu", "2i", 0.2515, 0.105, 0.7972], ["V", "2i", 0.2525, 0.8539, 0.2759], ["C", "2i", 0.3295, 0.5981, 0.7701], ["O", "2i", -0.0127, 0.2864, 0.9028], ["O", "2i", 0.1573, 0.0296, 0.4015], ["O", "2i", 0.1954, 0.7309, 0.7643], ["O", "2i", 0.241, 0.4255, 0.663], ["O", "2i", 0.3802, 0.9718, 0.1516], ["O", "2i", 0.4154, 0.6941, 0.4425], ["O", "2i", 0.4575, 0.3673, 0.1246]], "relaxed_in": "r²SCAN", "starting_structure": "a guess, made by putting other elements into another crystal's structure, and relaxing or resizing it with learned potentials"}, "ground_state": {"method": "r²SCAN", "program": "dft", "energy_above_hull_meV_per_atom": 0, "band_gap_eV": 0.0, "magnetic_order": "ferromagnetic", "kind_of_order_is_decided_in_this_method": false}, "notes_on_the_results": {"notes": ["Both edges belong to the majority spin.", "The remaining notes are on the crystal's structure and ground state.", "Its Eu has a moment of about 6 μB, which marks it as trivalent, or nearly so. The real trivalent ion has no moment in its ground state, since its orbital moment, which is left out here, cancels its spin. r²SCAN also puts its one empty majority-spin 4f level at or just above the Fermi level, which closes any real gap or makes it far too narrow.", "The magnetic order is undecided, since the lowest states are too close to rank with confidence.", "The ground state's Fermi level lies less than 0.1 eV above a gap of about 0.4 eV, with 2 electrons between them for every 22 atoms, and less than 0.1 eV below a gap of about 1.3 eV, with 2 holes between them for every 22 atoms. r²SCAN puts europium's filled 4f states too high, which often closes a gap, and then makes its magnetic order unreliable. In that functional the crystal's electrons nearly fill whole bands, so the real one may well be a semiconductor."]}, "run_times": {"this_property": ["HSE06 single point with band energies, 3 runs (22 atoms, 60 k-points, spin-polarised): from 57 min to 88 min (both of those: bands at 11 k-points) on 16 vCPUs, summing to 3.8 h.", "PBEsol+U single point, 2 runs (22 atoms, 12 k-points, spin-polarised): 57 to 64 s each on 4 vCPUs (Intel Xeon).", "PBEsol+U search for the lowest filling of the orbitals (22 atoms, 12 k-points, spin-polarised, light settings): 2.5 min on 4 vCPUs (Intel Xeon).", "HSE06 single point with band energies, with its SCF unconverged (22 atoms, 60 k-points, bands at 11 k-points, spin-polarised): 3.7 min on 16 vCPUs (AMD EPYC).", "Together these used 62 vCPU-hours."]}}